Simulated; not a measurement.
{"formula": "BaPd2InSn", "space_group": "P4/nmm", "property": "orbital make-up of the electronic states", "method": {"name": "r²SCAN, with Löwdin's projections of the states", "program": "our DFT code", "known_error": "In our tests on 61 crystals, our DFT code and VASP agreed within 0.05 eV on a centre and 1 point on a share nine times in ten, but another choice of orbitals often changes a share by 10 to 60% of itself, and typically moves a centre by 0.1 eV, or by 0.3 for an early metal's d and 0.7 for a metal's p."}, "notes": ["Our DFT code projects the states on free atoms' orbitals, made orthogonal by Löwdin's method, and our own script averages over energy, so counts and shares are approximate.", "A shell's centre is the mean energy of the middle 80% of its filled states, over all its element's atoms, and its marks are the means around their 10% and 90% points. Its count includes its share of the bonds, so a formally empty shell has one too.", "Energies are from the Fermi level, and states are counted down to −12 eV, or −17 for Ba 5p, In 5s, In 5p, Sn 5s and Sn 5p. A shell may have gaps between its marks, so its centre is a mean and needn't be a level. Weight in a distant band can pull a mark far out, and the centre too.", "Densities of states are of both spins, and are converged to about 5%, except beside narrow peaks and in dips. Those at the Fermi level are averaged over about 0.1 eV, so beside a steep edge they take in its tail.", "The rest of the states lies in shells that aren't named, such as most elements' outer s, or in no orbital, as between the atoms. Most metals' empty p shells aren't projected on, so their neighbours' counts and shares take in part of that weight.", "The empty d shell of Ba is projected on for the shares, and not for the counts.", "The d shell of Ba is wide enough to take in part of the neighbours' states, so its weight at the Fermi level can be too high.", "These states are calculated without spin–orbit coupling, which would split Ba 5p, In 5p and Sn 5p."], "structure": {"origin_choice": 2, "cell": {"a": 4.765, "c": 10.845}, "sites": [["Ba", "2c", 0.25, 0.25, 0.2433], ["Pd", "2a", 0.75, 0.25, 0], ["Pd", "2c", 0.25, 0.25, 0.6322], ["In", "2b", 0.75, 0.25, 0.5], ["Sn", "2c", 0.25, 0.25, 0.8838]], "relaxed_in": "r²SCAN", "starting_structure": "a calculated one from the Open Quantum Materials Database"}, "values": {"filled_shells": {"Ba 5p": {"electrons_per_atom": 6.0, "centre_eV": -13.57, "lower_mark_eV": -13.7, "upper_mark_eV": -13.0}, "Pd 4d": {"electrons_per_atom": 9.4, "centre_eV": -3.05, "lower_mark_eV": -4.1, "upper_mark_eV": -2.0}, "In 5s": {"electrons_per_atom": 1.3, "centre_eV": -5.39, "lower_mark_eV": -7.4, "upper_mark_eV": -1.3}, "In 5p": {"electrons_per_atom": 2.1, "centre_eV": -2.54, "lower_mark_eV": -6.9, "upper_mark_eV": -0.2}, "Sn 5s": {"electrons_per_atom": 1.5, "centre_eV": -7.5, "lower_mark_eV": -8.5, "upper_mark_eV": -2.4}, "Sn 5p": {"electrons_per_atom": 3.0, "centre_eV": -2.6, "lower_mark_eV": -4.6, "upper_mark_eV": -0.4}}, "states_at_the_fermi_level_per_eV_per_atom": 0.64, "mean_states_per_eV_per_atom_in_ranges_from_the_fermi_level": {"−1.5 to 0 eV": 0.47, "−0.3 to 0 eV": 0.61, "0 to 0.3 eV": 0.68, "0 to 1.5 eV": 0.48}, "shares_at_the_fermi_level_percent": {"In 5p": 28, "Sn 5p": 24, "Ba 5d": 21, "Pd 4d": 16, "Sn 5s": 2, "In 5s": 1, "the rest": 7}, "states_at_the_fermi_level_per_eV_per_atom_of_its_element": {"Ba 5d": 0.68, "Pd 4d": 0.26, "In 5s": 0.046, "In 5p": 0.89, "Sn 5s": 0.054, "Sn 5p": 0.77}}, "ground_state": {"method": "r²SCAN", "program": "our DFT code", "energy_above_hull_meV_per_atom": 6, "magnetic_order": "none"}, "notes_on_the_results": {"notes": ["Within 1.5 eV of the Fermi level the density of states, per eV and atom and averaged over about 0.1 eV, is highest (0.71) at +0.20 eV. Within 1.5 eV of the Fermi level it is lowest (0.31) at −1.35 eV."]}, "run_times": {"this_property": ["Our DFT code, r²SCAN single point with density of states, 2 runs (10 atoms, 256 k-points, 1,176-point k-mesh for the density of states): 24 to 28 s each on 16 vCPUs (AMD EPYC).", "Of these, the runs added for the analysis of the shells (methods run: r²SCAN) used 6.4 vCPU-minutes.", "Of these, the runs added for the analysis of the Fermi level (methods run: r²SCAN) used 7.5 vCPU-minutes.", "A calculation may also rest on runs that weren't added for it."]}}